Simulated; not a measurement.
{"formula": "Na6CoF8", "space_group": "Fm-3m", "property": "relaxed structure and formation energy", "method": {"name": "r²SCAN+U (U = 2.3 eV on Co)", "program": "dft", "known_error": "On oxides and halides with a U in our tests, it missed measured formation enthalpies by 0.03 eV per atom and volumes by 1% on average. Its competing phases and elements may have used any of our builds. Put on one zero, their energies agreed within 0.13 meV per atom in nine of ten, but about one magnetic run in fifty ended in another state."}, "notes": ["A learned potential took the relaxation's first steps, and DFT finished it. No distortion of lower symmetry was looked for, except any that an order of spins or orbitals brings, so the crystal may be unstable against one.", "The hull is built from a list of measured and predicted phases of these elements, in the same method. Most of those were relaxed by a learned potential and then loosely by DFT, which in a few left the potential's cell as it was.", "The energies of the metals with a U, and of O₂, F₂ and Cl₂, each have a shift that is fitted to measured formation enthalpies.", "In our tests on fluorides of Cr and Co, the method favoured the metal's higher valence by about 0.2 eV per metal atom, which bears on the energy above the hull.", "A label such as F1 counts that element's sites, in the structure's order.", "The formation energy is relative to bcc Na, Co's fitted energy and F₂'s fitted energy.", "Our list of phases has no other structure of this formula, so none was compared.", "In our tests on five chlorides and bromides, the gap in r²SCAN with a U was up to 1.5 eV too narrow. We have tested no fluoride, whose gap may be several eV too narrow.", "r²SCAN+U can choose the wrong magnetic order, or give one to a crystal that really has none."], "caution": "Some of these results are doubtful; see the notes after them.", "structure": {"cell": {"a": 9.17}, "sites": [["Na", "24d", 0, 0.25, 0.25], ["Co", "4a", 0, 0, 0], ["F", "8c", 0.25, 0.25, 0.25], ["F", "24e", 0.2232, 0, 0]], "relaxed_in": "r²SCAN+U (U = 2.3 eV on Co)", "before_relaxation": {"source": "a calculated one, made by putting other elements into a structure from the Materials Project or the Crystallography Open Database and relaxing it with the learned potential PET-OMat", "space_group": "Fm-3m", "cell": {"a": 9.352}, "sites": [["Na", "24d", 0, 0.25, 0.25], ["Co", "4a", 0, 0, 0], ["F", "8c", 0.25, 0.25, 0.25], ["F", "24e", 0.2212, 0, 0]]}}, "values": {"formation_energy_eV_per_atom": -2.849, "energy_above_hull_meV_per_atom": 5, "band_gap_eV": 3.97, "gap_is_direct": false, "least_direct_gap_eV": 4.0, "density_g_per_cm3": 3.01, "volume_Å3_per_atom": 12.85, "magnetic_order": "ferromagnetic", "kind_of_order_is_decided_in_this_method": false, "net_moment_μB_per_formula_unit": 3.0, "dimensions_of_bonding": 3, "is_polar": false, "nearest_neighbours_Å": {"Co–F": 2.05, "Na–F": 2.29}, "neighbours": {"Na": "6 F (2 at 2.29 and 4 at 2.31 Å) [NaF₆ octahedron, angles 78 to 102°]", "Co": "6 F at 2.05 Å [CoF₆ octahedron]", "F1": "6 Na at 2.29 Å", "F2": "1 Co at 2.05 Å and 4 Na at 2.31 Å"}, "shortest_distances_of_other_pairs_Å": {"Na–Na": 3.24, "Na–Co": 3.24}, "lowest_mixture_of_other_formulas": [{"formula": "NaF", "space_group": "Fm-3m", "share_of_atoms": 0.533, "formation_energy_eV_per_atom": -2.962, "structure_is_from": "the Materials Project"}, {"formula": "Na2CoF4", "space_group": "Pbam", "share_of_atoms": 0.467, "formation_energy_eV_per_atom": -2.731, "structure_is_by_analogy": true}], "energy_above_that_mixture_meV_per_atom": 5}, "notes_on_the_results": {"notes": ["Another state ties with parallel spins, which are shown by convention.", "The lowest orders that were compared lie within 1 meV per magnetic atom of each other, so in this method the crystal would order only below about 10 K, if at all, unless other pairs of spins couple more strongly.", "Through its 6 F, Na shares edges with 8 Na and 2 Co, and corners with 6 Na (Na–F–Na 168 to 180°). Through its 6 F, Co shares edges with 12 Na.", "The magnetic order is undecided, since the lowest states are too close to rank with confidence.", "Occupations of the d shells' natural orbitals, out of 1 for each spin, with U = 2.3 eV on Co: Co, majority 1.00 × 5 and minority 1.00 × 2, 0.09 × 2, 0.03.", "The electrons with a U may settle in several states, and this is the lowest that a search found in this cell. The orbitals with a U have less symmetry than the starting structure, and the atoms were free to follow.", "The band gap is indirect, from X to Γ. Both edges of the gap belong to the minority spin. The least direct gap within one spin lies at X."]}, "run_times": {"relaxation_and_ground_state": ["The learned potential PET-OMat, first guess at the structure, which DFT may not use (15 atoms): 8 s on 4 vCPUs (AMD EPYC).", "r²SCAN+U single point, 4 runs (15 atoms): from 8 s (3×3×3 k-mesh, light settings) to 35 s (4×4×4 k-mesh, spin-polarised) on 4 vCPUs (Intel Xeon), summing to 91 s.", "r²SCAN+U search for the lowest filling of the orbitals, 3 runs (15 atoms, 16 k-points, spin-polarised, light settings): 12 to 50 s each on 4 vCPUs (Intel Xeon), summing to 1.8 min.", "r²SCAN+U single point, 7 runs (15 atoms, spin-polarised): from 7 s (3×3×3 k-mesh, light settings) to 26 s (4×4×4 k-mesh) on 4 vCPUs (Intel Xeon), summing to 1.7 min.", "r²SCAN+U single point, 2 runs (30 atoms, 32 k-points, spin-polarised, light settings): 6 to 10 s each on 16 vCPUs.", "r²SCAN+U relaxation (15 atoms, 4×4×4 k-mesh, spin-polarised, 6 steps): 25 s on 4 vCPUs (Intel Xeon).", "r²SCAN+U relaxation, 4 runs (spin-polarised): from 6 s (15 atoms, 4×4×4 k-mesh, 5 steps) to 31 s (30 atoms, 108 k-points, 2 steps) on 16 vCPUs, summing to 55 s.", "r²SCAN+U single point with band energies, 2 runs (15 atoms, 6×6×6 k-mesh, spin-polarised): 13 s (bands at 60 k-points) and 27 s (bands at 20 k-points) on 16 vCPUs (Intel Xeon).", "Together these used 52 vCPU-minutes."]}}